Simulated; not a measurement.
{"formula": "Hf15SiO32", "space_group": "P1", "property": "Bader charges", "method": {"name": "r²SCAN, with Bader's analysis of the density", "program": "our DFT code", "known_error": "In our tests on over 100 crystals, our DFT code's and VASP's mean charges of an element differed by 0.01 e in the median, and by about 0.3 e at most, in perchlorates, where our DFT code's match a calculation with all the electrons."}, "notes": ["Sites are numbered by element in the order of the structure's list, and are given only where an element's atoms differ by 0.05 e or more.", "A Bader charge is not an oxidation state: in a salt it's usually smaller, and in an alloy it also counts how the atoms share the space.", "Our own script averages the atoms' charges, and gives any maximum of the density on a bond between two like atoms of a non-metal or metalloid to those atoms.", "The values leave out spin–orbit coupling.", "The remaining notes are on the crystal's structure and ground state.", "The gap in r²SCAN is typically 20 to 30% too narrow, by our tests."], "structure": {"cell": {"a": 6.767, "b": 7.937, "c": 10.221, "alpha": 90.15, "beta": 90.93, "gamma": 92.72}, "sites": [["Hf", "1a", 0, 0, 0], ["Hf", "1a", 0.0004, 0.0068, 0.5012], ["Hf", "1a", 0.0176, 0.4348, 0.0468], ["Hf", "1a", 0.243, 0.7469, 0.7912], ["Hf", "1a", 0.2538, 0.7452, 0.2986], ["Hf", "1a", 0.2606, 0.1942, 0.7528], ["Hf", "1a", 0.2766, 0.1834, 0.2528], ["Hf", "1a", 0.5017, 0.5012, 0.0059], ["Hf", "1a", 0.5038, 0.4979, 0.5094], ["Hf", "1a", 0.5158, 0.9389, 0.0429], ["Hf", "1a", 0.5177, 0.9429, 0.5458], ["Hf", "1a", 0.7493, 0.2602, 0.7903], ["Hf", "1a", 0.7557, 0.6879, 0.7518], ["Hf", "1a", 0.7674, 0.2554, 0.3016], ["Hf", "1a", 0.7697, 0.6921, 0.2535], ["Si", "1a", 0.0491, 0.4481, 0.547], ["O", "1a", 0.0291, 0.598, 0.6672], ["O", "1a", 0.041, 0.2286, 0.8902], ["O", "1a", 0.0492, 0.6167, 0.1842], ["O", "1a", 0.0579, 0.2213, 0.3889], ["O", "1a", 0.2062, 0.9659, 0.6495], ["O", "1a", 0.2069, 0.5611, 0.4396], ["O", "1a", 0.2175, 0.5634, 0.9283], ["O", "1a", 0.2222, 0.9548, 0.1463], ["O", "1a", 0.2774, 0.375, 0.61], ["O", "1a", 0.2913, 0.9779, 0.8997], ["O", "1a", 0.3007, 0.3692, 0.1188], ["O", "1a", 0.3034, 0.9762, 0.402], ["O", "1a", 0.459, 0.7196, 0.6476], ["O", "1a", 0.4643, 0.3117, 0.8737], ["O", "1a", 0.471, 0.7085, 0.1516], ["O", "1a", 0.4845, 0.3228, 0.3678], ["O", "1a", 0.5387, 0.7285, 0.894], ["O", "1a", 0.5389, 0.1295, 0.6762], ["O", "1a", 0.549, 0.7173, 0.3966], ["O", "1a", 0.5577, 0.1173, 0.1829], ["O", "1a", 0.6644, 0.4621, 0.6736], ["O", "1a", 0.7185, 0.0649, 0.9257], ["O", "1a", 0.7205, 0.0631, 0.4273], ["O", "1a", 0.7227, 0.4581, 0.159], ["O", "1a", 0.7929, 0.4811, 0.9108], ["O", "1a", 0.7967, 0.8785, 0.6213], ["O", "1a", 0.7996, 0.8634, 0.1129], ["O", "1a", 0.8336, 0.4637, 0.4429], ["O", "1a", 0.9608, 0.2512, 0.6352], ["O", "1a", 0.9696, 0.8095, 0.8649], ["O", "1a", 0.9719, 0.2052, 0.147], ["O", "1a", 0.9743, 0.8193, 0.3681]], "relaxed_in": "r²SCAN", "starting_structure": "a calculated one from the Open Quantum Materials Database"}, "values": {"mean_charges_e": {"Hf": 2.73, "Si": 3.27, "O": -1.38}, "charges_of_unlike_sites_e": {"O1": -1.52, "O2": -1.39, "O3": -1.34, "O4": -1.36, "O5": -1.39, "O6": -1.47, "O7": -1.34, "O8": -1.39, "O9": -1.45, "O10": -1.38, "O11": -1.34, "O12": -1.39, "O13": -1.38, "O14": -1.33, "O15": -1.39, "O16": -1.35, "O17": -1.39, "O18": -1.34, "O19": -1.39, "O20": -1.34, "O21": -1.33, "O22": -1.35, "O23": -1.33, "O24": -1.39, "O25": -1.38, "O26": -1.35, "O27": -1.33, "O28": -1.51, "O29": -1.49, "O30": -1.34, "O31": -1.38, "O32": -1.33}, "mean_basin_volumes_Å3": {"Hf": 9.9, "Si": 3.0, "O": 12.4}}, "ground_state": {"method": "r²SCAN", "program": "our DFT code", "energy_above_hull_meV_per_atom": 51, "magnetic_order": "none"}, "run_times": {"this_property": ["Our DFT code, r²SCAN single point with Bader charges (48 atoms, 72 k-points): 1.7 min on 16 vCPUs (AMD EPYC)."]}}